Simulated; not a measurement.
{"series": "Capture at the levels of Ga_i in wurtzite GaN", "what_changes": "the charge", "about": "These values are gathered from the members' own records, and the series may have further members that aren't given here. A pair of members is compared in the methods that have both. The methods disagree on it if two put it in opposite orders, each by more than any stated margin, and it's otherwise too close to tell if one is within that margin. Signs are counted likewise. A percentage is null where the mean size is within the margin. Agreement between methods doesn't show that they're right.", "quantities": [{"quantity": "the level above the valence band, in eV", "methods_and_checks": ["DFT, in supercells of 120 to 224 sites, with the screened hybrid HSE06, r²SCAN with 1/ε∞ of exact exchange (DD-r²SCAN), the middle-range hybrid HISS and plain r²SCAN. Each has its own band edges and its own curves, along the line between the two charges' minima. A small v is a vacancy. HSE06's levels passed their lab check, missing 55 measured ones, mostly in Si, Ge and GaN, by 0.13 eV on average (10% of the gap), while HISS's and r²SCAN's failed it. HSE06's differences within a host missed by 0.14 eV, nearly their own mean size, its only three in oxides were about 0.4 eV too shallow, and no gate oxide or silicon nitride was checked."], "members": [{"member": "(+3/+2)", "HSE06": 1.99, "DD-r²SCAN": 2.15, "HISS": 2.36, "r²SCAN": 1.35}, {"member": "(+2/+1)", "note": "Its own record has further notes.", "HSE06": 2.03, "DD-r²SCAN": 2.29, "HISS": 2.38, "r²SCAN": 1.52}], "agreement": {"margin": 0.03, "all methods": {"on_each_member's_sign": {"disagree": 0}, "on_each_pair's_order": {"agree": 0, "disagree": 0}}, "DD-r²SCAN against HSE06": {"on_each_member's_sign": {"disagree": 0}, "on_each_pair's_order": {"disagree": 0}, "mean_difference": 0.21, "mean_absolute_difference_as_percent_of_the_mean_size": 10.4, "mean_absolute_difference_in_changes_between_members_as_percent_of_their_mean_size": 250.0}, "HISS against HSE06": {"on_each_member's_sign": {"disagree": 0}, "on_each_pair's_order": {"agree": 0, "disagree": 0}, "mean_difference": 0.36, "mean_absolute_difference_as_percent_of_the_mean_size": 17.9, "mean_absolute_difference_in_changes_between_members_as_percent_of_their_mean_size": 50.0}, "r²SCAN against HSE06": {"on_each_member's_sign": {"disagree": 0}, "on_each_pair's_order": {"disagree": 0}, "mean_difference": -0.575, "mean_absolute_difference_as_percent_of_the_mean_size": 28.6, "mean_absolute_difference_in_changes_between_members_as_percent_of_their_mean_size": 325.0}}}, {"quantity": "the mean of the two charges' relaxation energies, in eV", "methods_and_checks": ["DFT, in supercells of 120 to 224 sites, with the screened hybrid HSE06, r²SCAN with 1/ε∞ of exact exchange (DD-r²SCAN), the middle-range hybrid HISS and plain r²SCAN. Each has its own band edges and its own curves, along the line between the two charges' minima. A small v is a vacancy. These missed their lab check: 20 in HSE06, mostly in GaN, were too large by 0.17 eV on average (53% of their mean), as an offset and not a factor, though changes within a host were good to 28%."], "members": [{"member": "(+3/+2)", "note": "HSE06's, DD-r²SCAN's and r²SCAN's rest on an extended curve.", "DD-r²SCAN": 0.86, "HISS": 0.9, "r²SCAN": 0.72}, {"member": "(+2/+1)", "note": "Its own record has further notes.", "HSE06": 0.96, "DD-r²SCAN": 0.99, "HISS": 1.11, "r²SCAN": 0.83}]}, {"quantity": "the classical barrier to capturing an electron, in eV, where the level is in the gap and the curves give one under 2.5", "methods_and_checks": ["DFT, in supercells of 120 to 224 sites, with the screened hybrid HSE06, r²SCAN with 1/ε∞ of exact exchange (DD-r²SCAN), the middle-range hybrid HISS and plain r²SCAN. Each has its own band edges and its own curves, along the line between the two charges' minima. A small v is a vacancy. These missed their lab check: half of 16 in HSE06 were 0.12 to 2.3 eV where the measured activation energy is under 0.09, so a high one doesn't show that the real capture is slow."], "members": [{"member": "(+3/+2)", "note": "HSE06's, DD-r²SCAN's, HISS's and r²SCAN's rest on an extended curve.", "HSE06": 0.05, "r²SCAN": 0.03}, {"member": "(+2/+1)", "note": "Its own record has further notes. r²SCAN's rests on an extended curve.", "HSE06": 0.08, "r²SCAN": 0.01}]}, {"quantity": "the classical barrier to capturing a hole, in eV, where the level is in the gap and the curves give one under 2.5", "methods_and_checks": ["DFT, in supercells of 120 to 224 sites, with the screened hybrid HSE06, r²SCAN with 1/ε∞ of exact exchange (DD-r²SCAN), the middle-range hybrid HISS and plain r²SCAN. Each has its own band edges and its own curves, along the line between the two charges' minima. A small v is a vacancy. These missed their lab check: half of 16 in HSE06 were 0.12 to 2.3 eV where the measured activation energy is under 0.09, so a high one doesn't show that the real capture is slow."], "members": [{"member": "(+3/+2)"}, {"member": "(+2/+1)", "note": "Its own record has further notes."}]}]}